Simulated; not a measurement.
{"series": "On fluorinated anatase TiO₂(101), with 10.3 F per nm², one Ti atom takes one H after another", "what_changes": "their number", "about": "These values are gathered from the members' own records, and the series may have further members that aren't given here. A pair of members is compared in the methods that have both. The methods disagree on it if two put it in opposite orders, each by more than any stated margin, and it's otherwise too close to tell if one is within that margin. Signs are counted likewise. A percentage is null where the mean size is within the margin. Agreement between methods doesn't show that they're right.", "quantities": [{"quantity": "the energy to take up the last ligand from its acid, in eV", "methods_and_checks": ["A model of a step in thermal atomic layer etching. Materials and reagents are varied systematically, so this pair needn't be a known or workable etch. Each value is the energy of its equation's right side less the left, so a large positive one is a very unfavourable step. What isn't in square brackets is a gas. Each gas is the one written molecule, though some would condense or form dimers, as those of Al and Ga do strongly. Plane-wave PAW DFT, with no zero-point terms. Learned potentials proposed the structures, r²SCAN+rVV10 converged them, and any other method is a single point on those. RPBE has no dispersion term, so can put a state that dispersion binds, as it does a large adsorbed molecule, far too high. This sort missed our check against the temperatures at which chlorosilanes and TiCl₄ begin to etch fluoride powders, which tests only an order. Over 17 cases, the energy of an atom's whole removal from one flat face in r²SCAN+rVV10 put 28 of 38 like pairs (74%) in the measured order, where the mark was 75% and chance gives 50%. Those cases rest on seven slabs, and no other ligand or sort of surface was tested. With two or more ligands on the atom, one search alone can miss a far lower form. "], "members": [{"member": "1", "note": "[surface] + H₂ → [Ti with 1 H] + HF. By a learned potential, the surface with 1 H on its Ti atom and 1 F fewer is metastable by about 1.7 eV.", "r²SCAN+rVV10": 1.91, "HSE06-D3(BJ)": 1.61, "rev-vdW-DF2": 1.76, "RPBE": 1.53, "ωB97M-V": 1.78}, {"member": "2", "note": "[Ti with 1 H] + H₂ → [Ti with 2 H] + HF. By a learned potential, the surface with 2 H on its Ti atom and 2 F fewer is metastable by about 2.7 eV.", "r²SCAN+rVV10": 1.71, "HSE06-D3(BJ)": 1.42, "rev-vdW-DF2": 1.64, "RPBE": 1.52, "ωB97M-V": 1.48}, {"member": "3", "note": "[Ti with 2 H] + H₂ → [Ti with 3 H] + HF. With 3 H, 1 H lies under the surface, and no way there was calculated. So that state's energy isn't that of binding on top. With 3 H, 1 of the surface's own O has changed site. That state's energy includes this, on which the methods can differ much. By a learned potential, the surface with 3 H on its Ti atom and 3 F fewer is metastable by about 3.5 eV.", "r²SCAN+rVV10": 2.7, "HSE06-D3(BJ)": 2.55, "rev-vdW-DF2": 2.48, "RPBE": 2.34, "ωB97M-V": 2.95}, {"member": "4", "note": "One of its states wasn't found as a sound minimum, though it may have one."}], "agreement": {"margin": 0.03, "all methods but RPBE": {"on_each_member's_sign": {"agree": 3, "disagree": 0}, "on_each_pair's_order": {"agree": 3, "disagree": 0}}, "all methods": {"on_each_member's_sign": {"agree": 3, "disagree": 0}, "on_each_pair's_order": {"agree": 2, "disagree": 0, "too_close_to_tell": 1}}, "HSE06-D3(BJ) against r²SCAN+rVV10": {"on_each_member's_sign": {"agree": 3, "disagree": 0}, "on_each_pair's_order": {"agree": 3, "disagree": 0}, "mean_difference": -0.247, "mean_absolute_difference_as_percent_of_the_mean_size": 11.7, "mean_absolute_difference_in_changes_between_members_as_percent_of_their_mean_size": 15.2}, "rev-vdW-DF2 against r²SCAN+rVV10": {"on_each_member's_sign": {"agree": 3, "disagree": 0}, "on_each_pair's_order": {"agree": 3, "disagree": 0}, "mean_difference": -0.147, "mean_absolute_difference_as_percent_of_the_mean_size": 7.0, "mean_absolute_difference_in_changes_between_members_as_percent_of_their_mean_size": 15.2}, "ωB97M-V against r²SCAN+rVV10": {"on_each_member's_sign": {"agree": 3, "disagree": 0}, "on_each_pair's_order": {"agree": 3, "disagree": 0}, "mean_difference": -0.0367, "mean_absolute_difference_as_percent_of_the_mean_size": 9.7, "mean_absolute_difference_in_changes_between_members_as_percent_of_their_mean_size": 48.5}, "RPBE against r²SCAN+rVV10": {"on_each_member's_sign": {"agree": 3, "disagree": 0}, "on_each_pair's_order": {"agree": 2, "disagree": 0, "too_close_to_tell": 1}, "mean_difference": -0.31, "mean_absolute_difference_as_percent_of_the_mean_size": 14.7, "mean_absolute_difference_in_changes_between_members_as_percent_of_their_mean_size": 19.2}}}, {"quantity": "the energy for the atom to leave with its ligands, in eV", "methods_and_checks": ["A model of a step in thermal atomic layer etching. Materials and reagents are varied systematically, so this pair needn't be a known or workable etch. Each value is the energy of its equation's right side less the left, so a large positive one is a very unfavourable step. What isn't in square brackets is a gas. Each gas is the one written molecule, though some would condense or form dimers, as those of Al and Ga do strongly. Plane-wave PAW DFT, with no zero-point terms. Learned potentials proposed the structures, r²SCAN+rVV10 converged them, and any other method is a single point on those. RPBE has no dispersion term, so can put a state that dispersion binds, as it does a large adsorbed molecule, far too high. This sort missed our check against the temperatures at which chlorosilanes and TiCl₄ begin to etch fluoride powders, which tests only an order. Over 17 cases, the energy of an atom's whole removal from one flat face in r²SCAN+rVV10 put 28 of 38 like pairs (74%) in the measured order, where the mark was 75% and chance gives 50%. Those cases rest on seven slabs, and no other ligand or sort of surface was tested. With two or more ligands on the atom, one search alone can miss a far lower form. "], "members": [{"member": "1", "note": "[Ti with 1 H] → [vacancy] + TiHF₃. Around the vacancy, 1 of the surface's own O has changed site. That state's energy includes this, on which the methods can differ much. By a learned potential, the surface with 1 H on its Ti atom and 1 F fewer is metastable by about 1.7 eV.", "r²SCAN+rVV10": 3.66, "HSE06-D3(BJ)": 3.74, "rev-vdW-DF2": 3.03, "RPBE": 1.5, "ωB97M-V": 3.5}, {"member": "2", "note": "[Ti with 2 H] → [vacancy] + TiH₂F₂. Around the vacancy, 1 of the surface's own O has changed site. That state's energy includes this, on which the methods can differ much. By a learned potential, the surface with 2 H on its Ti atom and 2 F fewer is metastable by about 2.7 eV.", "r²SCAN+rVV10": 4.23, "HSE06-D3(BJ)": 4.38, "rev-vdW-DF2": 3.63, "RPBE": 2.12, "ωB97M-V": 4.09}, {"member": "3", "note": "[Ti with 3 H] → [vacancy] + TiH₃F. With 3 H, 1 H lies under the surface, and no way there was calculated. So that state's energy isn't that of binding on top. With 3 H, 1 of the surface's own O has changed site. That state's energy includes this, on which the methods can differ much. Around the vacancy, 1 of the surface's own O has changed site. That state's energy includes this, on which the methods can differ much. By a learned potential, the surface with 3 H on its Ti atom and 3 F fewer is metastable by about 3.5 eV.", "r²SCAN+rVV10": 3.96, "HSE06-D3(BJ)": 4.05, "rev-vdW-DF2": 3.54, "RPBE": 2.05, "ωB97M-V": 3.38}, {"member": "4", "note": "One of its states wasn't found as a sound minimum, though it may have one."}], "agreement": {"margin": 0.03, "all methods but RPBE": {"on_each_member's_sign": {"agree": 3, "disagree": 0}, "on_each_pair's_order": {"agree": 2, "disagree": 1}}, "all methods": {"on_each_member's_sign": {"agree": 3, "disagree": 0}, "on_each_pair's_order": {"agree": 2, "disagree": 1}}, "HSE06-D3(BJ) against r²SCAN+rVV10": {"on_each_member's_sign": {"agree": 3, "disagree": 0}, "on_each_pair's_order": {"agree": 3, "disagree": 0}, "mean_difference": 0.107, "mean_absolute_difference_as_percent_of_the_mean_size": 2.7, "mean_absolute_difference_in_changes_between_members_as_percent_of_their_mean_size": 12.3}, "rev-vdW-DF2 against r²SCAN+rVV10": {"on_each_member's_sign": {"agree": 3, "disagree": 0}, "on_each_pair's_order": {"agree": 3, "disagree": 0}, "mean_difference": -0.55, "mean_absolute_difference_as_percent_of_the_mean_size": 13.9, "mean_absolute_difference_in_changes_between_members_as_percent_of_their_mean_size": 36.8}, "ωB97M-V against r²SCAN+rVV10": {"on_each_member's_sign": {"agree": 3, "disagree": 0}, "on_each_pair's_order": {"agree": 2, "disagree": 1}, "mean_difference": -0.293, "mean_absolute_difference_as_percent_of_the_mean_size": 7.4, "mean_absolute_difference_in_changes_between_members_as_percent_of_their_mean_size": 77.2}, "RPBE against r²SCAN+rVV10": {"on_each_member's_sign": {"agree": 3, "disagree": 0}, "on_each_pair's_order": {"agree": 3, "disagree": 0}, "mean_difference": -2.06, "mean_absolute_difference_as_percent_of_the_mean_size": 52.2, "mean_absolute_difference_in_changes_between_members_as_percent_of_their_mean_size": 43.9}}}, {"quantity": "the energy of the whole removal from this site, in eV", "methods_and_checks": ["A model of a step in thermal atomic layer etching. Materials and reagents are varied systematically, so this pair needn't be a known or workable etch. Each value is the energy of its equation's right side less the left, so a large positive one is a very unfavourable step. What isn't in square brackets is a gas. Each gas is the one written molecule, though some would condense or form dimers, as those of Al and Ga do strongly. Plane-wave PAW DFT, with no zero-point terms. Learned potentials proposed the structures, r²SCAN+rVV10 converged them, and any other method is a single point on those. RPBE has no dispersion term, so can put a state that dispersion binds, as it does a large adsorbed molecule, far too high. This sort missed our check against the temperatures at which chlorosilanes and TiCl₄ begin to etch fluoride powders, which tests only an order. Over 17 cases, the energy of an atom's whole removal from one flat face in r²SCAN+rVV10 put 28 of 38 like pairs (74%) in the measured order, where the mark was 75% and chance gives 50%. Those cases rest on seven slabs, and no other ligand or sort of surface was tested. With two or more ligands on the atom, one search alone can miss a far lower form. "], "members": [{"member": "1", "note": "[surface] + H₂ → [vacancy] + TiHF₃ + HF. Around the vacancy, 1 of the surface's own O has changed site. That state's energy includes this, on which the methods can differ much.", "r²SCAN+rVV10": 5.57, "HSE06-D3(BJ)": 5.35, "rev-vdW-DF2": 4.79, "RPBE": 3.03, "ωB97M-V": 5.29}, {"member": "2", "note": "[surface] + 2 H₂ → [vacancy] + TiH₂F₂ + 2 HF. Around the vacancy, 1 of the surface's own O has changed site. That state's energy includes this, on which the methods can differ much.", "r²SCAN+rVV10": 7.85, "HSE06-D3(BJ)": 7.4, "rev-vdW-DF2": 7.03, "RPBE": 5.16, "ωB97M-V": 7.35}, {"member": "3", "note": "[surface] + 3 H₂ → [vacancy] + TiH₃F + 3 HF. Around the vacancy, 1 of the surface's own O has changed site. That state's energy includes this, on which the methods can differ much.", "r²SCAN+rVV10": 10.28, "HSE06-D3(BJ)": 9.62, "rev-vdW-DF2": 9.42, "RPBE": 7.44, "ωB97M-V": 9.59}, {"member": "4", "note": "[surface] + 4 H₂ → [vacancy] + TiH₄ + 4 HF. Around the vacancy, 1 of the surface's own O has changed site. That state's energy includes this, on which the methods can differ much.", "r²SCAN+rVV10": 12.86, "HSE06-D3(BJ)": 11.98, "rev-vdW-DF2": 11.95, "RPBE": 9.86, "ωB97M-V": 11.97}], "agreement": {"margin": 0.03, "all methods but RPBE": {"on_each_member's_sign": {"agree": 4, "disagree": 0}, "on_each_pair's_order": {"agree": 6, "disagree": 0}}, "all methods": {"on_each_member's_sign": {"agree": 4, "disagree": 0}, "on_each_pair's_order": {"agree": 6, "disagree": 0}}, "HSE06-D3(BJ) against r²SCAN+rVV10": {"on_each_member's_sign": {"agree": 4, "disagree": 0}, "on_each_pair's_order": {"agree": 6, "disagree": 0}, "mean_difference": -0.552, "mean_absolute_difference_as_percent_of_the_mean_size": 6.0, "mean_absolute_difference_in_changes_between_members_as_percent_of_their_mean_size": 9.0}, "rev-vdW-DF2 against r²SCAN+rVV10": {"on_each_member's_sign": {"agree": 4, "disagree": 0}, "on_each_pair's_order": {"agree": 6, "disagree": 0}, "mean_difference": -0.842, "mean_absolute_difference_as_percent_of_the_mean_size": 9.2, "mean_absolute_difference_in_changes_between_members_as_percent_of_their_mean_size": 1.8}, "ωB97M-V against r²SCAN+rVV10": {"on_each_member's_sign": {"agree": 4, "disagree": 0}, "on_each_pair's_order": {"agree": 6, "disagree": 0}, "mean_difference": -0.59, "mean_absolute_difference_as_percent_of_the_mean_size": 6.5, "mean_absolute_difference_in_changes_between_members_as_percent_of_their_mean_size": 8.3}, "RPBE against r²SCAN+rVV10": {"on_each_member's_sign": {"agree": 4, "disagree": 0}, "on_each_pair's_order": {"agree": 6, "disagree": 0}, "mean_difference": -2.77, "mean_absolute_difference_as_percent_of_the_mean_size": 30.3, "mean_absolute_difference_in_changes_between_members_as_percent_of_their_mean_size": 6.3}}}, {"quantity": "the energy to take up the last ligand from another reagent, in eV", "methods_and_checks": ["A model of a step in thermal atomic layer etching. Materials and reagents are varied systematically, so this pair needn't be a known or workable etch. Each value is the energy of its equation's right side less the left, so a large positive one is a very unfavourable step. What isn't in square brackets is a gas. Each gas is the one written molecule, though some would condense or form dimers, as those of Al and Ga do strongly. Plane-wave PAW DFT, with no zero-point terms. Learned potentials proposed the structures, r²SCAN+rVV10 converged them, and any other method is a single point on those. RPBE has no dispersion term, so can put a state that dispersion binds, as it does a large adsorbed molecule, far too high. This sort missed our check against the temperatures at which chlorosilanes and TiCl₄ begin to etch fluoride powders, which tests only an order. Over 17 cases, the energy of an atom's whole removal from one flat face in r²SCAN+rVV10 put 28 of 38 like pairs (74%) in the measured order, where the mark was 75% and chance gives 50%. Those cases rest on seven slabs, and no other ligand or sort of surface was tested. With two or more ligands on the atom, one search alone can miss a far lower form. "], "members": [{"member": "1", "note": "[surface] + SiH₄ → [Ti with 1 H] + SiH₃F. By a learned potential, the surface with 1 H on its Ti atom and 1 F fewer is metastable by about 1.7 eV.", "r²SCAN+rVV10": 0.76, "HSE06-D3(BJ)": 0.61, "rev-vdW-DF2": 0.66, "RPBE": 0.56, "ωB97M-V": 0.68}, {"member": "2", "note": "[Ti with 1 H] + SiH₄ → [Ti with 2 H] + SiH₃F. By a learned potential, the surface with 2 H on its Ti atom and 2 F fewer is metastable by about 2.7 eV.", "r²SCAN+rVV10": 0.55, "HSE06-D3(BJ)": 0.42, "rev-vdW-DF2": 0.54, "RPBE": 0.54, "ωB97M-V": 0.38}, {"member": "3", "note": "[Ti with 2 H] + SiH₄ → [Ti with 3 H] + SiH₃F. With 3 H, 1 H lies under the surface, and no way there was calculated. So that state's energy isn't that of binding on top. With 3 H, 1 of the surface's own O has changed site. That state's energy includes this, on which the methods can differ much. By a learned potential, the surface with 3 H on its Ti atom and 3 F fewer is metastable by about 3.5 eV.", "r²SCAN+rVV10": 1.54, "HSE06-D3(BJ)": 1.55, "rev-vdW-DF2": 1.38, "RPBE": 1.37, "ωB97M-V": 1.84}, {"member": "4", "note": "One of its states wasn't found as a sound minimum, though it may have one."}], "agreement": {"margin": 0.03, "all methods but RPBE": {"on_each_member's_sign": {"agree": 3, "disagree": 0}, "on_each_pair's_order": {"agree": 3, "disagree": 0}}, "all methods": {"on_each_member's_sign": {"agree": 3, "disagree": 0}, "on_each_pair's_order": {"agree": 2, "disagree": 0, "too_close_to_tell": 1}}, "HSE06-D3(BJ) against r²SCAN+rVV10": {"on_each_member's_sign": {"agree": 3, "disagree": 0}, "on_each_pair's_order": {"agree": 3, "disagree": 0}, "mean_difference": -0.09, "mean_absolute_difference_as_percent_of_the_mean_size": 10.2, "mean_absolute_difference_in_changes_between_members_as_percent_of_their_mean_size": 16.2}, "rev-vdW-DF2 against r²SCAN+rVV10": {"on_each_member's_sign": {"agree": 3, "disagree": 0}, "on_each_pair's_order": {"agree": 3, "disagree": 0}, "mean_difference": -0.09, "mean_absolute_difference_as_percent_of_the_mean_size": 9.5, "mean_absolute_difference_in_changes_between_members_as_percent_of_their_mean_size": 15.2}, "ωB97M-V against r²SCAN+rVV10": {"on_each_member's_sign": {"agree": 3, "disagree": 0}, "on_each_pair's_order": {"agree": 3, "disagree": 0}, "mean_difference": 0.0167, "mean_absolute_difference_as_percent_of_the_mean_size": 19.3, "mean_absolute_difference_in_changes_between_members_as_percent_of_their_mean_size": 47.5}, "RPBE against r²SCAN+rVV10": {"on_each_member's_sign": {"agree": 3, "disagree": 0}, "on_each_pair's_order": {"agree": 2, "disagree": 0, "too_close_to_tell": 1}, "mean_difference": -0.127, "mean_absolute_difference_as_percent_of_the_mean_size": 13.3, "mean_absolute_difference_in_changes_between_members_as_percent_of_their_mean_size": 19.2}}}, {"quantity": "the energy of the whole removal from this site by that reagent, in eV", "methods_and_checks": ["A model of a step in thermal atomic layer etching. Materials and reagents are varied systematically, so this pair needn't be a known or workable etch. Each value is the energy of its equation's right side less the left, so a large positive one is a very unfavourable step. What isn't in square brackets is a gas. Each gas is the one written molecule, though some would condense or form dimers, as those of Al and Ga do strongly. Plane-wave PAW DFT, with no zero-point terms. Learned potentials proposed the structures, r²SCAN+rVV10 converged them, and any other method is a single point on those. RPBE has no dispersion term, so can put a state that dispersion binds, as it does a large adsorbed molecule, far too high. This sort missed our check against the temperatures at which chlorosilanes and TiCl₄ begin to etch fluoride powders, which tests only an order. Over 17 cases, the energy of an atom's whole removal from one flat face in r²SCAN+rVV10 put 28 of 38 like pairs (74%) in the measured order, where the mark was 75% and chance gives 50%. Those cases rest on seven slabs, and no other ligand or sort of surface was tested. With two or more ligands on the atom, one search alone can miss a far lower form. "], "members": [{"member": "1", "note": "[surface] + SiH₄ → [vacancy] + TiHF₃ + SiH₃F. Around the vacancy, 1 of the surface's own O has changed site. That state's energy includes this, on which the methods can differ much.", "r²SCAN+rVV10": 4.41, "HSE06-D3(BJ)": 4.35, "rev-vdW-DF2": 3.69, "RPBE": 2.06, "ωB97M-V": 4.19}, {"member": "2", "note": "[surface] + 2 SiH₄ → [vacancy] + TiH₂F₂ + 2 SiH₃F. Around the vacancy, 1 of the surface's own O has changed site. That state's energy includes this, on which the methods can differ much.", "r²SCAN+rVV10": 5.54, "HSE06-D3(BJ)": 5.41, "rev-vdW-DF2": 4.83, "RPBE": 3.22, "ωB97M-V": 5.14}, {"member": "3", "note": "[surface] + 3 SiH₄ → [vacancy] + TiH₃F + 3 SiH₃F. Around the vacancy, 1 of the surface's own O has changed site. That state's energy includes this, on which the methods can differ much.", "r²SCAN+rVV10": 6.81, "HSE06-D3(BJ)": 6.63, "rev-vdW-DF2": 6.12, "RPBE": 4.52, "ωB97M-V": 6.28}, {"member": "4", "note": "[surface] + 4 SiH₄ → [vacancy] + TiH₄ + 4 SiH₃F. Around the vacancy, 1 of the surface's own O has changed site. That state's energy includes this, on which the methods can differ much.", "r²SCAN+rVV10": 8.23, "HSE06-D3(BJ)": 7.99, "rev-vdW-DF2": 7.55, "RPBE": 5.97, "ωB97M-V": 7.56}], "agreement": {"margin": 0.03, "all methods but RPBE": {"on_each_member's_sign": {"agree": 4, "disagree": 0}, "on_each_pair's_order": {"agree": 6, "disagree": 0}}, "all methods": {"on_each_member's_sign": {"agree": 4, "disagree": 0}, "on_each_pair's_order": {"agree": 6, "disagree": 0}}, "HSE06-D3(BJ) against r²SCAN+rVV10": {"on_each_member's_sign": {"agree": 4, "disagree": 0}, "on_each_pair's_order": {"agree": 6, "disagree": 0}, "mean_difference": -0.153, "mean_absolute_difference_as_percent_of_the_mean_size": 2.4, "mean_absolute_difference_in_changes_between_members_as_percent_of_their_mean_size": 4.6}, "rev-vdW-DF2 against r²SCAN+rVV10": {"on_each_member's_sign": {"agree": 4, "disagree": 0}, "on_each_pair's_order": {"agree": 6, "disagree": 0}, "mean_difference": -0.7, "mean_absolute_difference_as_percent_of_the_mean_size": 11.2, "mean_absolute_difference_in_changes_between_members_as_percent_of_their_mean_size": 1.1}, "ωB97M-V against r²SCAN+rVV10": {"on_each_member's_sign": {"agree": 4, "disagree": 0}, "on_each_pair's_order": {"agree": 6, "disagree": 0}, "mean_difference": -0.455, "mean_absolute_difference_as_percent_of_the_mean_size": 7.3, "mean_absolute_difference_in_changes_between_members_as_percent_of_their_mean_size": 11.6}, "RPBE against r²SCAN+rVV10": {"on_each_member's_sign": {"agree": 4, "disagree": 0}, "on_each_pair's_order": {"agree": 6, "disagree": 0}, "mean_difference": -2.31, "mean_absolute_difference_as_percent_of_the_mean_size": 36.9, "mean_absolute_difference_in_changes_between_members_as_percent_of_their_mean_size": 2.4}}}]}